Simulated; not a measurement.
{"material": "amorphous SiO₂/largely crystalline HfO₂ with an oxide layer of 75% P and 25% Pr", "family": "dipole layers between amorphous silica and largely crystalline hafnia", "design": {"dopant": "P", "codopant": "Pr", "share": 25}, "added_cations_1e14_per_cm2": {"P": 5.44, "Pr": 1.81}, "method": "Learned potentials made this structure. NEP89 quenched the two films, and PET-MAD relaxed them, and then, with every mass set to 25 u, melted the middle of the stack at 5000 K, held it at 3200 K for 4.5 ps, cooled it to 1400 K in 9 ps and then to 100 K, and relaxed it. r²SCAN in our DFT code at 500 eV (PAW, Γ point, dipole correction) then relaxed it for up to 12 steps, towards 0.12 eV/Å. Atoms tagged 0 stayed where the potentials put them, and those tagged 2 moved as one body. The undoped stacks' and crystalline oxides' values were calculated beforehand in our DFT code, with the same PAW files. A threshold shift is the vacuum step of a blank, which is the same stack with a layer of HfO₂, less this stack's. The learned potential is poor for open 4f shells, so it melted La in place of Pr, and only the DFT relaxation tells the two apart. There Pr is trivalent, with its 4f electrons held in the core, so their levels are left out of the gap. In trials with P alone, no chain of bonds joined the silica to the hafnia in 3 of 16 cells. The shift of such a cell is that of two separate faces with the oxide between them, and not of a bonded gate stack.", "check_against_measurements": "This method missed its check: for six elements, differences between mean shifts were 0.32 V off, where 0.25 was allowed and predicting no change gives 0.44. That supports a large change's direction, and not its size. The other quantities are unchecked. No measured shift was compared for P. No measured shift was compared for Pr.", "limits": "There is no silicon channel, gate metal or fixed charge, and the layer was put at the interface by hand. The potentials have no explicit long-range electrostatics. PET-MAD's energies favour large dipoles more than r²SCAN's do, so it probably exaggerates differences between layers. The slab's free faces can set its gap. The melt's height is fixed by an assumed volume for each oxide, which the added thickness mostly repeats.", "note": "This is one small glass. Its step scatters from glass to glass by 0.6 to 1.2 V, depending on the layer, so only the mean of many is a prediction. A state's shares are as our DFT code divides it among the atoms, and another division would give other shares.", "caution": "Some of these results are doubtful; see the notes after them.", "zero_of_the_shifts": "The blank only adds HfO₂ to HfO₂, which should shift nothing, yet its vacuum step lies 0.26 ± 0.05 V from that of the stack with no layer, for an unknown cause. So the zero of these shifts is unsure by about that much, and those from the blank were mostly more negative than the measured ones.", "threshold_shift_of_all_cells_V": {"mean": -0.481, "standard_error": 0.098, "cells": 127, "mean_from_the_stack_with_no_layer": -0.208}, "r2SCAN": {"vacuum_step_hafnia_less_silica_eV": -1.999, "slab_gap_eV": 2.906, "highest_filled_state_shares": {"Si": 0.05, "O": 0.94, "Hf": 0.0, "P": 0.0, "Pr": 0.0}, "lowest_empty_state_shares": {"Si": 0.0, "O": 0.4, "Hf": 0.59, "P": 0.0, "Pr": 0.0}, "threshold_shift_V": -0.143, "largest_force_left_eV_per_angstrom": 0.708, "dopants": {"P": {"effective_coordination_number": 3.86, "oxygen_bond_angstrom": 1.535, "share_of_its_oxygens_on_Si": 0.24, "share_of_its_oxygens_on_Hf": 0.48}, "Pr": {"effective_coordination_number": 4.21, "oxygen_bond_angstrom": 2.33, "share_of_its_oxygens_on_Si": 0.22, "share_of_its_oxygens_on_Hf": 0.67}}, "Si_O_Si_bridges": 41, "oxygens_on_one_Si": 13, "O_O_bonds": 0}, "structure_from_the_learned_potentials": {"cell_angstrom": [10.5, 10.5, 30.0], "elements": "Si Si O O O Si O Si Si O O Si O O Si O O O O O O Si O O Si Si Si Si O O O Si O O O O Si O Si O O O O O Si O O O Si O O Si O Si O O Si O O O Si O Si O O O O O Si O Si O Hf O Hf O O O O O O O O O Hf Hf Hf Hf O O O O O O O Hf Hf Hf O O O O O Hf Hf O O O O Hf O Hf O O O Hf O Hf Hf O Hf O O Hf O O O O Hf Hf Hf O Hf O O O O O Hf O Hf O O O O O P P Pr O O O O Pr O O O O O P O O O P P P O O O O", "tags": "11010011101110000100101101000010011000100000001101111100010111110011101111111111112121212122211211222122222122221212212212121221212111212111122211111111111111111111111111", "positions_angstrom": [[9.948, 4.718, 12.072], [5.672, 7.49, 9.438], [6.332, 1.3, 5.136], [3.458, 8.691, 11.655], [5.314, 8.679, 8.344], [4.929, 1.329, 5.99], [4.968, 2.294, 12.464], [7.602, 3.672, 10.423], [0.141, 10.413, 13.44], [9.841, 3.925, 6.863], [5.971, 3.741, 10.597], [7.405, 7.875, 18.414], [3.129, 3.067, 10.521], [1.359, 10.039, 5.383], [8.41, 9.022, 7.33], [3.289, 8.158, 5.563], [5.456, 6.79, 6.359], [8.496, 4.722, 11.354], [3.045, 9.826, 7.576], [9.927, 9.384, 6.901], [4.408, 6.566, 9.939], [8.284, 3.799, 7.325], [4.105, 0.014, 9.867], [0.418, 8.891, 12.808], [10.483, 0.13, 6.028], [9.831, 7.674, 12.518], [7.74, 1.018, 5.91], [6.879, 6.454, 7.054], [4.402, 2.863, 6.07], [0.426, 1.409, 6.898], [9.868, 0.934, 12.443], [3.821, 6.833, 6.342], [3.861, 0.31, 5.3], [7.576, 6.545, 19.272], [0.606, 3.826, 11.374], [8.003, 7.577, 6.725], [0.567, 2.962, 7.289], [3.082, 6.84, 7.82], [3.112, 10.114, 11.101], [7.867, 2.301, 6.897], [8.279, 9.181, 8.922], [9.19, 0.723, 5.157], [6.716, 6.516, 8.673], [3.444, 5.372, 5.716], [4.472, 10.071, 8.349], [1.948, 3.514, 6.715], [7.405, 1.648, 13.173], [5.412, 0.18, 13.987], [2.856, 9.693, 5.945], [4.352, 8.95, 15.459], [8.209, 2.216, 10.78], [3.357, 5.761, 8.972], [6.48, 8.156, 10.652], [8.33, 1.133, 11.959], [8.104, 3.951, 8.917], [0.556, 2.949, 8.907], [3.469, 4.04, 6.665], [8.863, 7.452, 13.771], [7.447, 10.14, 6.692], [0.118, 6.228, 12.248], [4.519, 3.504, 11.442], [1.954, 0.511, 11.555], [1.611, 3.634, 10.094], [0.169, 5.09, 15.649], [3.98, 4.497, 8.17], [5.157, 0.792, 7.523], [2.019, 5.231, 9.723], [7.789, 10.242, 11.348], [5.864, 1.716, 13.677], [7.414, 4.981, 6.629], [7.925, 8.9, 10.485], [9.086, 7.978, 11.12], [8.337, 5.787, 20.922], [8.113, 3.07, 18.994], [7.117, 10.054, 20.962], [2.853, 2.053, 18.553], [10.046, 0.284, 17.654], [5.87, 7.77, 17.732], [4.219, 3.861, 19.783], [9.647, 10.171, 14.684], [2.03, 5.356, 20.677], [7.448, 9.26, 19.24], [2.317, 9.458, 24.855], [5.8, 2.445, 21.151], [2.315, 2.774, 23.33], [6.309, 3.539, 19.603], [5.815, 8.023, 23.335], [8.983, 8.5, 15.453], [4.066, 6.62, 22.849], [5.213, 0.24, 20.273], [9.317, 9.454, 24.86], [7.565, 9.142, 23.043], [2.315, 1.398, 24.802], [2.492, 6.467, 14.706], [3.672, 6.778, 17.09], [4.068, 0.109, 24.427], [0.771, 7.146, 20.24], [0.398, 0.255, 20.914], [2.316, 6.648, 24.805], [0.566, 9.142, 23.04], [0.568, 6.621, 22.848], [0.426, 7.924, 15.989], [0.565, 3.892, 23.037], [5.816, 2.775, 23.33], [7.567, 0.108, 24.428], [2.313, 4.207, 24.856], [7.564, 6.622, 22.849], [9.264, 3.873, 21.4], [4.064, 1.371, 22.846], [7.566, 5.358, 24.428], [0.568, 1.37, 22.844], [9.316, 2.774, 23.329], [9.034, 10.394, 21.262], [5.817, 4.203, 24.859], [5.821, 8.471, 21.308], [4.065, 5.358, 24.431], [7.567, 1.37, 22.845], [1.692, 6.262, 16.434], [0.566, 5.358, 24.428], [9.316, 6.645, 24.803], [3.976, 9.12, 20.562], [4.066, 3.892, 23.042], [2.215, 2.778, 21.278], [9.316, 8.024, 23.334], [3.757, 8.944, 18.486], [4.069, 9.144, 23.038], [9.316, 1.394, 24.798], [0.71, 3.368, 18.165], [2.317, 8.024, 23.333], [3.827, 1.84, 20.496], [0.567, 0.109, 24.426], [6.246, 5.113, 20.838], [4.011, 5.47, 20.891], [9.357, 7.513, 21.254], [5.815, 9.452, 24.864], [2.64, 0.15, 20.725], [9.316, 4.205, 24.857], [10.479, 1.861, 19.899], [9.424, 2.08, 17.817], [5.656, 2.666, 17.695], [0.507, 3.812, 20.443], [5.817, 1.392, 24.797], [7.566, 3.892, 23.04], [5.813, 6.643, 24.805], [10.096, 5.519, 19.795], [1.422, 0.623, 14.261], [2.103, 2.956, 17.585], [6.245, 1.819, 16.582], [1.296, 9.469, 17.534], [2.468, 7.929, 21.256], [5.455, 0.448, 16.491], [6.939, 9.222, 15.333], [1.725, 1.833, 16.423], [2.904, 6.674, 12.639], [8.457, 7.877, 17.236], [9.632, 4.106, 13.586], [6.039, 2.47, 15.162], [7.691, 1.483, 16.816], [4.101, 4.822, 12.215], [2.068, 1.896, 14.85], [4.381, 6.919, 19.551], [9.653, 2.836, 15.804], [1.221, 3.154, 14.366], [10.364, 3.813, 14.923], [5.537, 9.804, 15.302], [4.399, 7.568, 18.11], [0.589, 9.157, 19.751], [3.486, 2.058, 14.621], [2.66, 4.197, 16.959], [1.37, 7.111, 18.334]]}, "structure_after_r2SCAN": {"cell_angstrom": [10.5, 10.5, 30.0], "elements": "Si Si O O O Si O Si Si O O Si O O Si O O O O O O Si O O Si Si Si Si O O O Si O O O O Si O Si O O O O O Si O O O Si O O Si O Si O O Si O O O Si O Si O O O O O Si O Si O Hf O Hf O O O O O O O O O Hf Hf Hf Hf O O O O O O O Hf Hf Hf O O O O O Hf Hf O O O O Hf O Hf O O O Hf O Hf Hf O Hf O O Hf O O O O Hf Hf Hf O Hf O O O O O Hf O Hf O O O O O P P Pr O O O O Pr O O O O O P O O O P P P O O O O", "tags": "11010011101110000100101101000010011000100000001101111100010111110011101111111111112121212122211211222122222122221212212212121221212111212111122211111111111111111111111111", "positions_angstrom": [[9.824, 4.584, 12.05], [5.625, 7.46, 9.415], [6.332, 1.3, 5.136], [3.129, 8.67, 11.453], [5.314, 8.679, 8.344], [4.929, 1.329, 5.99], [4.826, 2.228, 12.386], [7.512, 3.604, 10.371], [-0.042, 10.25, 13.249], [9.841, 3.925, 6.863], [5.888, 3.668, 10.518], [6.948, 7.147, 18.047], [3.074, 3.084, 10.517], [1.359, 10.039, 5.383], [8.41, 9.022, 7.33], [3.289, 8.158, 5.563], [5.456, 6.79, 6.359], [8.369, 4.614, 11.344], [3.045, 9.826, 7.576], [9.927, 9.384, 6.901], [4.377, 6.533, 9.934], [8.284, 3.799, 7.325], [4.126, 0.018, 9.859], [0.277, 8.77, 12.625], [10.483, 0.13, 6.028], [9.713, 7.521, 12.455], [7.74, 1.018, 5.91], [6.879, 6.454, 7.054], [4.402, 2.863, 6.07], [0.426, 1.409, 6.898], [9.774, 0.889, 12.323], [3.821, 6.833, 6.342], [3.861, 0.31, 5.3], [7.106, 5.795, 18.876], [0.51, 3.727, 11.365], [8.003, 7.577, 6.725], [0.567, 2.962, 7.289], [3.082, 6.84, 7.82], [2.92, 10.116, 10.893], [7.867, 2.301, 6.897], [8.279, 9.181, 8.922], [9.19, 0.723, 5.157], [6.716, 6.516, 8.673], [3.444, 5.372, 5.716], [4.472, 10.071, 8.349], [1.948, 3.514, 6.715], [7.278, 1.525, 13.087], [5.226, -0.082, 13.515], [2.856, 9.693, 5.945], [4.341, 8.281, 14.448], [8.068, 2.116, 10.683], [3.307, 5.742, 8.973], [6.396, 8.121, 10.649], [8.232, 1.051, 11.864], [8.104, 3.951, 8.917], [0.556, 2.949, 8.907], [3.469, 4.04, 6.665], [8.789, 7.411, 13.761], [7.447, 10.14, 6.692], [-0.057, 6.074, 12.228], [4.46, 3.487, 11.39], [1.772, 0.592, 11.163], [1.55, 3.616, 10.106], [-0.284, 4.541, 15.766], [3.98, 4.497, 8.17], [5.157, 0.792, 7.523], [1.961, 5.204, 9.698], [7.727, 10.128, 11.34], [5.716, 1.489, 13.469], [7.414, 4.981, 6.629], [7.865, 8.81, 10.45], [8.95, 7.799, 11.058], [7.75, 5.033, 20.579], [7.558, 2.458, 18.659], [6.556, 9.165, 20.724], [2.302, 1.257, 18.367], [9.458, -0.46, 17.2], [5.409, 7.036, 17.37], [3.623, 3.08, 19.587], [9.481, 10.071, 14.498], [1.449, 4.55, 20.444], [6.893, 8.48, 18.969], [1.695, 8.615, 24.602], [5.227, 1.692, 20.903], [1.692, 1.931, 23.076], [5.731, 2.762, 19.34], [5.192, 7.18, 23.082], [8.787, 8.461, 15.434], [3.443, 5.777, 22.596], [4.673, -0.572, 20.204], [8.694, 8.611, 24.607], [6.942, 8.299, 22.789], [1.692, 0.555, 24.549], [1.849, 6.04, 14.407], [3.186, 6.31, 16.666], [3.445, -0.734, 24.174], [0.194, 6.412, 19.986], [-0.231, -0.448, 20.689], [1.693, 5.806, 24.552], [-0.057, 8.298, 22.786], [-0.054, 5.778, 22.595], [0.169, 7.677, 15.935], [-0.057, 3.049, 22.784], [5.193, 1.932, 23.076], [6.944, -0.736, 24.175], [1.69, 3.364, 24.603], [6.941, 5.779, 22.596], [8.666, 3.15, 21.128], [3.442, 0.528, 22.592], [6.943, 4.515, 24.175], [-0.055, 0.527, 22.591], [8.693, 1.931, 23.076], [8.432, 9.673, 21.072], [5.194, 3.36, 24.605], [5.23, 7.561, 21.045], [3.442, 4.515, 24.177], [6.944, 0.527, 22.592], [1.174, 5.898, 16.152], [-0.056, 4.514, 24.174], [8.693, 5.802, 24.549], [3.433, 8.307, 20.316], [3.443, 3.049, 22.788], [1.562, 1.901, 21.017], [8.693, 7.181, 23.08], [3.406, 8.311, 18.219], [3.446, 8.301, 22.785], [8.693, 0.551, 24.545], [0.223, 2.636, 17.978], [1.694, 7.182, 23.079], [3.244, 1.048, 20.278], [-0.056, -0.734, 24.172], [5.669, 4.392, 20.495], [3.426, 4.752, 20.574], [8.716, 6.75, 21.006], [5.192, 8.609, 24.61], [2.055, -0.679, 20.303], [8.694, 3.362, 24.603], [9.817, 1.074, 19.559], [8.89, 1.382, 17.515], [5.04, 1.796, 17.515], [-0.087, 3.066, 20.173], [5.194, 0.549, 24.544], [6.944, 3.049, 22.786], [5.19, 5.8, 24.551], [9.559, 4.788, 19.504], [1.37, 0.319, 13.924], [1.655, 2.306, 17.44], [5.72, 1.106, 16.351], [0.949, 8.988, 17.629], [1.921, 7.108, 20.991], [4.891, -0.213, 15.976], [6.764, 8.968, 14.906], [1.347, 1.276, 16.198], [3.22, 6.761, 12.805], [7.98, 7.292, 16.872], [9.37, 3.889, 13.516], [5.727, 1.977, 15.062], [7.126, 0.67, 16.676], [4.167, 4.813, 12.21], [1.803, 1.587, 14.678], [3.824, 6.163, 19.162], [9.151, 2.337, 15.58], [0.824, 2.776, 14.308], [9.948, 3.382, 14.846], [5.341, 9.371, 14.674], [3.949, 6.91, 17.785], [-0.116, 8.422, 19.595], [3.201, 1.942, 14.55], [2.283, 3.569, 16.98], [0.991, 6.558, 18.197]]}, "notes_on_the_results": {"known_limit": "Where our DFT code holds a lanthanide's 4f shell in the core, it uses pslibrary's PAW files with an added f projector. That projector was set by agreement with VASP, so a repeat in VASP isn't wholly independent. "}, "run_times": ["melt and quench of 2 cells with the learned potential PET-MAD, 64 runs (170 atoms): 2,153 to 7,219 s each on 4 vCPUs (AMD EPYC, Intel Xeon).", "r²SCAN relaxation in our DFT code, 128 runs (170 atoms): 154 to 1,458 s each on 16 vCPUs (AMD EPYC, Intel Xeon).", "HSE06 single point in our DFT code, 4 runs (170 atoms): 589 to 889 s each on 16 vCPUs (AMD EPYC, Intel Xeon)."]}